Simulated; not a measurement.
{"formula": "YbCo3", "space_group": "R-3m", "property": "Bader charges", "method": {"name": "r²SCAN, with Bader's analysis of the density", "program": "our DFT code", "known_error": "In our tests on over 100 crystals, our DFT code's and VASP's mean charges of an element differed by 0.01 e in the median, and by about 0.3 e at most, in perchlorates, where our DFT code's match a calculation with all the electrons."}, "notes": ["Sites are numbered by element in the order of the structure's list, and are given only where an element's atoms differ by 0.05 e or more.", "A Bader charge is not an oxidation state: in a salt it's usually smaller, and in an alloy it also counts how the atoms share the space.", "Our own script averages the atoms' charges, and gives any maximum of the density on a bond between two like atoms of a non-metal or metalloid to those atoms.", "Electrons between the atoms, as in an electride, count as an atom's unless the density has a maximum there.", "The values leave out spin–orbit coupling.", "The remaining notes are on the crystal's structure and ground state.", "r²SCAN binds trivalent Yb too weakly, by about 0.6 eV for each Yb atom beyond its usual error, and divalent YbCl₂ by 0.4, in our tests against measurement. It also puts Yb's filled 4f levels too high, which narrows the gap of a compound of divalent Yb or closes it.", "r²SCAN can give a metal moments that are too large, or that the real one lacks, and can choose the wrong order."], "caution": "The crystal's structure or ground state is in some doubt; see the notes after the results.", "values": {"mean_charges_e": {"Yb": 1.29, "Co": -0.43}, "charges_of_unlike_sites_e": {"Yb1": 1.39, "Yb2": 1.24, "Co1": -0.59, "Co2": -0.26, "Co3": -0.46}, "mean_basin_volumes_Å3": {"Yb": 14.6, "Co": 14.2}}, "structure": {"cell": {"a": 5.043, "c": 23.395}, "sites": [["Yb", "3a", 0, 0, 0], ["Yb", "6c", 0, 0, 0.1425], ["Co", "3b", 0, 0, 0.5], ["Co", "6c", 0, 0, 0.3318], ["Co", "18h", 0.1679, 0.8321, 0.252]], "relaxed_in": "r²SCAN", "starting_structure": "a calculated one from the Materials Project"}, "ground_state": {"method": "r²SCAN", "program": "our DFT code", "energy_above_hull_meV_per_atom": 0, "magnetic_order": "ferromagnetic"}, "notes_on_the_results": {"notes": ["The remaining notes are on the crystal's structure and ground state.", "Spin–orbit coupling takes the ground state's density of states at the Fermi level from 1.02 to 1.45 per eV per atom. So large a change may come from a sharp peak, and is then unreliable."]}, "run_times": {"this_property": ["Our DFT code, r²SCAN single point with Bader charges (12 atoms, 500 k-points, spin-polarised): 1.8 min on 16 vCPUs (AMD EPYC)."]}}